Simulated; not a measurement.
{"formula": "CuInZrTe2Se", "space_group": "Cmcm", "property": "optical response and colour of a metal", "method": {"name": "r²SCAN+rVV10", "program": "dft", "known_error": "In our tests on 21 metals, its reflectance near 633 nm missed the measured one by 4 percentage points in the median, but by 19 to 28 in copper, TiN and AuAl₂, and in an earlier test by 38 in VN."}, "notes": ["The spectrum is that of independent particles, without local fields or spin–orbit coupling. The free electrons' damping isn't calculated, but taken as 0.1 eV. The transitions between bands are smeared by 0.1 eV, and their lifetimes, which would smooth peaks and dips, are left out.", "A reflectance is a flat surface's at normal incidence, and the colour is that of its mirror reflection in daylight. They and ε are means over polarisations. The film is free-standing and has that mean ε, and the sunlight is AM1.5G. The sphere is far smaller than the wavelength, and a value for a range is a mean over photon energy.", "The remaining notes are on the crystal's structure and ground state.", "r²SCAN+rVV10 puts Cu's and Ag's filled d levels too high, so such a compound's gap is typically 0.6 to 1.1 eV too narrow, and can close."], "caution": "Some of these results are doubtful; see the notes after them.", "structure": {"cell": {"a": 3.981, "b": 14.814, "c": 10.257}, "sites": [["Cu", "4c", 0, 0.4701, 0.25], ["In", "4c", 0, 0.7334, 0.25], ["Zr", "4a", 0, 0, 0], ["Te", "8f", 0, 0.361, 0.0542], ["Se", "4c", 0, 0.0653, 0.25]], "relaxed_in": "r²SCAN+rVV10", "starting_structure": "a calculated one from the Open Quantum Materials Database"}, "values": {"unscreened_plasma_energy_of_free_electrons_eV": null, "polarisation_of_plasmon_and_onset": "none, as they are those of the mean ε", "lowest_plasmon_eV": null, "interband_onset_eV": null, "reflectance_percent": {"450 nm": 45, "550 nm": 45, "633 nm": 48, "650 nm": 48}, "permittivity_at_633_nm": {"ε1": 13, "ε2": 19}, "interband_ε2": {"0.5 eV": 15, "0.75 eV": 16, "1 eV": 7.7, "1.25 eV": 5.9, "1.5 eV": 11, "2 eV": 19, "3 eV": 15, "5 eV": 8.4}, "colour_CIELAB": {"L*": 74, "a*": 2, "b*": 0, "C*": 2}, "sunlight_absorbed_by_an_opaque_piece_percent": 55, "daylight_through_a_10_nm_film_percent": 25, "width_of_hyperbolic_range_eV": 0.0, "absorption_of_a_small_sphere_in_water_um2_per_um3": {"400 to 700 nm": 11, "700 to 1350 nm": 2.5}, "mean_interband_ε2_from_800_to_2500_nm": 11}, "ground_state": {"method": "r²SCAN+rVV10", "program": "dft", "energy_above_hull_meV_per_atom": 61, "magnetic_order": "none"}, "notes_on_the_results": {"notes": ["In this method it is a semimetal, whose few free carriers depend on how the Fermi level is smeared. Their plasma energy comes out about 0.2 eV, which is too rough to count as a value, and the plasmon gets none either.", "Up to 8 eV, the mean ε₂ of the transitions between bands has local peaks of 20 at 0.6 eV and 19 at 2.0 eV. It is already over 1 at 0.3 eV, the lowest energy that is looked at, so no onset is given.", "At 633 nm, depending on the polarisation, it reflects 45% along a, 47% along b and 51% along c, a contrast of 6 points.", "The absorption of a small sphere of it in water has no strong, clear peak between 0.5 and 5 eV, but rises to 58 μm² per μm³ by 5 eV. The sphere's plasmon needs ε₁ near −3.5 and a small ε₂.", "From 4.20 eV to 4.71 eV, ε₁ is negative for one polarisation and positive for another, and that is the widest of several such stretches. But to count as hyperbolic it has to be larger in size than ε₂ in both, and no such range is 0.05 eV wide. Within that stretch it comes nearest at 4.52 eV, where ε is 0.82 + 9.4i along a, −2.7 + 11i along b and −0.51 + 9.0i along c."]}, "run_times": {"this_property": ["r²SCAN+rVV10 single point with independent-particle optics (12 atoms, 270 k-points, 186 bands, k·p interpolation between the k-points): 63 s on 16 vCPUs (AMD EPYC)."]}}